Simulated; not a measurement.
{"material": "amorphous SiO₂/largely crystalline HfO₂ with an oxide layer of 50% Nb and 50% Tm", "family": "dipole layers between amorphous silica and largely crystalline hafnia", "design": {"dopant": "Tm", "codopant": "Nb", "share": 50}, "added_cations_1e14_per_cm2": {"Nb": 3.63, "Tm": 3.63}, "method": "Learned potentials made this structure. NEP89 quenched the two films, and PET-MAD relaxed them, and then, with every mass set to 25 u, melted the middle of the stack at 5000 K, held it at 3200 K for 4.5 ps, cooled it to 1400 K in 9 ps and then to 100 K, and relaxed it. r²SCAN in our DFT code at 500 eV (PAW, Γ point, dipole correction) then relaxed it for up to 12 steps, towards 0.12 eV/Å. Atoms tagged 0 stayed where the potentials put them, and those tagged 2 moved as one body. The undoped stacks' and crystalline oxides' values were calculated beforehand in our DFT code, with the same PAW files. A threshold shift is the vacuum step of a blank, which is the same stack with a layer of HfO₂, less this stack's. The learned potential is poor for open 4f shells, so it melted Lu in place of Tm, and only the DFT relaxation tells the two apart. There Tm is trivalent, with its 4f electrons held in the core, so their levels are left out of the gap.", "check_against_measurements": "This method missed its check: for six elements, differences between mean shifts were 0.32 V off, where 0.25 was allowed and predicting no change gives 0.44. That supports a large change's direction, and not its size. The other quantities are unchecked. No measured shift was compared for Nb. No measured shift was compared for Tm.", "limits": "There is no silicon channel, gate metal or fixed charge, and the layer was put at the interface by hand. The potentials have no explicit long-range electrostatics. PET-MAD's energies favour large dipoles more than r²SCAN's do, so it probably exaggerates differences between layers. The slab's free faces can set its gap. The melt's height is fixed by an assumed volume for each oxide, which the added thickness mostly repeats.", "note": "This is one small glass. Its step scatters from glass to glass by 0.6 to 1.2 V, depending on the layer, so only the mean of many is a prediction. A state's shares are as our DFT code divides it among the atoms, and another division would give other shares.", "caution": "Some of these results are doubtful; see the notes after them.", "zero_of_the_shifts": "The blank only adds HfO₂ to HfO₂, which should shift nothing, yet its vacuum step lies 0.26 ± 0.05 V from that of the stack with no layer, for an unknown cause. So the zero of these shifts is unsure by about that much, and those from the blank were mostly more negative than the measured ones. This layer's mean shift is negative from the blank and positive from the stack with no layer, so the calculation doesn't show which way it moves a threshold.", "threshold_shift_of_all_cells_V": {"mean": -0.153, "standard_error": 0.073, "cells": 128, "mean_from_the_stack_with_no_layer": 0.112}, "r2SCAN": {"vacuum_step_hafnia_less_silica_eV": -1.711, "slab_gap_eV": 3.244, "highest_filled_state_shares": {"O": 0.95, "Si": 0.02, "Hf": 0.01, "Tm": 0.02, "Nb": 0.0}, "lowest_empty_state_shares": {"O": 0.31, "Si": 0.01, "Hf": 0.03, "Tm": 0.0, "Nb": 0.65}, "threshold_shift_V": -0.066, "largest_force_left_eV_per_angstrom": 0.117, "dopants": {"Nb": {"effective_coordination_number": 4.52, "oxygen_bond_angstrom": 1.918, "share_of_its_oxygens_on_Si": 0.28, "share_of_its_oxygens_on_Hf": 0.61}, "Tm": {"effective_coordination_number": 5.26, "oxygen_bond_angstrom": 2.197, "share_of_its_oxygens_on_Si": 0.39, "share_of_its_oxygens_on_Hf": 0.56}}, "Si_O_Si_bridges": 40, "oxygens_on_one_Si": 16, "O_O_bonds": 0}, "structure_from_the_learned_potentials": {"cell_angstrom": [10.5, 10.5, 30.0], "elements": "O O Si O Si Si Si O O O O Si O O O O O O O Si O Si O Si O Si Si O O Si O Si O O O O O Si O O Si O Si Si O O Si O O O O Si Si O O O Si O Si O O O O O O O O Si O Si Si O O O O O Hf O O Hf Hf Hf O O Hf O O O O O Hf O O Hf Hf Hf Hf O O O O O Hf O Hf O O O Hf O O O O O O O Hf Hf Hf Hf Hf O Hf Hf O O O O O O Hf O O Hf O O O Hf O O Hf O O O Tm Tm Nb O O O O O O O O Nb O O O O O Tm Tm Nb Nb O O O", "tags": "101011100100100101101010100100100100001110111010000001001110011101100010112121111111211222211212121111211221211222221111112121111111211112211111111111111111111111111111", "positions_angstrom": [[3.504, 1.376, 10.096], [4.858, 1.587, 7.735], [5.1, 7.06, 9.516], [4.294, 5.002, 6.814], [3.139, 5.719, 11.552], [3.018, 9.793, 12.225], [0.079, 5.934, 11.076], [9.667, 4.363, 6.218], [8.791, 8.791, 8.361], [2.696, 8.85, 13.508], [9.619, 6.216, 7.881], [8.195, 3.984, 6.839], [4.303, 6.562, 10.82], [8.882, 0.385, 5.267], [7.023, 5.058, 6.483], [10.371, 0.449, 14.904], [2.601, 3.229, 6.002], [4.858, 0.89, 15.916], [6.075, 2.243, 12.656], [2.325, 1.642, 6.103], [10.419, 6.231, 12.685], [7.65, 1.052, 6.113], [3.114, 0.78, 12.813], [9.894, 7.629, 8.618], [6.718, 9.683, 14.817], [5.708, 5.776, 7.07], [1.197, 8.036, 6.342], [9.912, 5.452, 15.323], [0.794, 8.129, 7.939], [0.125, 5.529, 6.788], [6.01, 8.365, 9.786], [8.999, 10.402, 8.367], [2.305, 1.253, 7.706], [1.18, 5.9, 17.273], [0.942, 1.291, 5.36], [7.701, 0.554, 7.665], [5.988, 5.991, 8.658], [3.509, 1.893, 8.613], [6.669, 0.03, 11.22], [6.71, 7.809, 12.102], [6.931, 6.158, 12.227], [0.524, 9.231, 5.489], [5.98, 9.059, 11.258], [6.36, 0.262, 15.923], [1.658, 9.807, 11.269], [8.339, 3.732, 8.436], [2.743, 7.419, 14.207], [3.242, 3.494, 8.622], [4.696, 9.592, 7.179], [5.389, 7.23, 6.409], [7.774, 2.646, 6.06], [4.857, 0.524, 6.478], [4.173, 8.086, 7.086], [9.804, 4.566, 10.567], [3.883, 7.493, 8.58], [3.593, 0.827, 5.494], [8.279, 4.086, 10.106], [0.628, 1.645, 12.273], [9.454, 6.354, 14.009], [1.544, 5.079, 7.448], [6.196, 0.616, 5.579], [7.761, 2.661, 10.716], [9.743, 9.194, 12.465], [2.848, 6.273, 13.057], [0.556, 6.672, 5.721], [9.432, 0.329, 9.871], [1.674, 5.673, 10.824], [10.387, 0.167, 5.847], [2.803, 8.039, 6.226], [2.924, 4.26, 7.217], [7.245, 1.499, 11.8], [10.269, 0.291, 7.457], [5.206, 2.572, 21.498], [8.653, 0.788, 21.98], [6.291, 4.331, 22.91], [4.415, 9.255, 11.632], [2.016, 6.078, 23.886], [5.256, 6.117, 21.537], [0.761, 3.907, 18.841], [2.118, 6.095, 19.147], [7.227, 5.868, 18.361], [10.5, 4.307, 16.943], [5.659, 5.412, 12.837], [8.751, 7.852, 21.829], [9.701, 0.829, 23.664], [2.227, 0.567, 16.152], [9.217, 1.174, 18.116], [6.29, 0.831, 22.917], [8.487, 2.579, 24.011], [3.346, 7.829, 23.848], [7.179, 6.083, 22.291], [10.281, 9.219, 16.915], [6.579, 6.581, 16.485], [2.017, 9.575, 23.89], [4.15, 7.735, 21.984], [7.18, 2.58, 22.292], [0.271, 0.702, 16.844], [8.485, 6.073, 24.007], [8.234, 5.948, 20.196], [3.888, 9.631, 18.486], [0.374, 5.916, 20.247], [7.974, 2.502, 20.165], [9.703, 4.329, 23.651], [9.395, 7.783, 14.844], [4.822, 3.66, 13.262], [3.342, 0.827, 23.837], [0.265, 2.571, 22.948], [1.446, 0.622, 18.631], [7.18, 9.581, 22.295], [8.724, 4.238, 21.928], [2.833, 6.055, 22.09], [8.485, 9.575, 24.017], [0.264, 6.076, 22.951], [0.264, 9.575, 22.959], [6.289, 7.831, 22.918], [0.976, 4.324, 24.724], [4.257, 4.388, 22.024], [4.25, 0.862, 22.011], [5.865, 9.305, 19.121], [9.477, 3.984, 20.033], [3.658, 0.886, 17.479], [0.066, 2.208, 20.469], [9.702, 7.829, 23.66], [9.741, 7.494, 19.895], [3.344, 4.331, 23.836], [1.121, 7.886, 18.706], [3.216, 0.848, 20.257], [2.701, 9.493, 21.932], [6.208, 7.438, 19.028], [7.47, 1.461, 15.882], [2.158, 9.471, 19.806], [5.218, 9.56, 21.228], [0.976, 0.829, 24.733], [9.312, 0.622, 20.043], [3.182, 7.628, 20.092], [6.512, 10.178, 17.495], [3.268, 4.333, 20.059], [2.015, 2.576, 23.884], [0.975, 7.823, 24.731], [7.598, 9.835, 20.184], [2.002, 2.472, 19.882], [6.146, 4.283, 17.35], [4.014, 7.158, 15.197], [2.699, 2.632, 21.966], [7.396, 2.321, 17.774], [8.686, 9.949, 14.178], [4.952, 5.83, 16.152], [1.481, 7.453, 15.231], [10.087, 7.228, 10.193], [8.739, 4.168, 18.054], [4.85, 4.313, 15.155], [3.893, 5.54, 17.782], [7.42, 5.338, 10.846], [3.055, 2.737, 18.103], [3.711, 4.202, 11.524], [0.055, 7.489, 16.508], [10.491, 9.469, 20.242], [6.021, 4.573, 19.766], [8.562, 0.984, 12.59], [0.561, 2.675, 16.119], [5.392, 2.012, 18.514], [1.696, 1.567, 14.339], [2.487, 2.427, 11.53], [4.757, 3.818, 18.666], [10.37, 0.072, 11.519], [2.914, 3.125, 13.618], [9.113, 6.958, 17.957], [8.026, 5.967, 13.416]]}, "structure_after_r2SCAN": {"cell_angstrom": [10.5, 10.5, 30.0], "elements": "O O Si O Si Si Si O O O O Si O O O O O O O Si O Si O Si O Si Si O O Si O Si O O O O O Si O O Si O Si Si O O Si O O O O Si Si O O O Si O Si O O O O O O O O Si O Si Si O O O O O Hf O O Hf Hf Hf O O Hf O O O O O Hf O O Hf Hf Hf Hf O O O O O Hf O Hf O O O Hf O O O O O O O Hf Hf Hf Hf Hf O Hf Hf O O O O O O Hf O O Hf O O O Hf O O Hf O O O Tm Tm Nb O O O O O O O O Nb O O O O O Tm Tm Nb Nb O O O", "tags": "101011100100100101101010100100100100001110111010000001001110011101100010112121111111211222211212121111211221211222221111112121111111211112211111111111111111111111111111", "positions_angstrom": [[3.531, 1.354, 10.083], [4.858, 1.587, 7.735], [5.128, 7.084, 9.495], [4.294, 5.002, 6.814], [3.248, 5.701, 11.528], [3.18, 9.748, 12.162], [0.185, 5.894, 11.022], [9.667, 4.363, 6.218], [8.791, 8.791, 8.361], [2.92, 8.81, 13.482], [9.619, 6.216, 7.881], [8.195, 3.984, 6.839], [4.382, 6.589, 10.824], [8.882, 0.385, 5.267], [7.023, 5.058, 6.483], [10.685, 0.226, 14.901], [2.601, 3.229, 6.002], [5.171, 0.672, 15.9], [6.242, 2.188, 12.632], [2.325, 1.642, 6.103], [10.536, 6.11, 12.642], [7.65, 1.052, 6.113], [3.295, 0.74, 12.724], [9.894, 7.629, 8.618], [6.912, 9.366, 14.779], [5.708, 5.776, 7.07], [1.197, 8.036, 6.342], [10.12, 5.29, 15.266], [0.794, 8.129, 7.939], [0.125, 5.529, 6.788], [6.087, 8.362, 9.721], [8.999, 10.402, 8.367], [2.305, 1.253, 7.706], [1.465, 5.676, 17.167], [0.942, 1.291, 5.36], [7.701, 0.554, 7.665], [5.988, 5.991, 8.658], [3.509, 1.893, 8.613], [6.826, 0.0, 11.164], [6.878, 7.77, 12.018], [7.083, 6.13, 12.194], [0.524, 9.231, 5.489], [6.138, 9.028, 11.201], [6.626, -0.037, 15.88], [1.796, 9.742, 11.248], [8.339, 3.732, 8.436], [3.004, 7.375, 14.182], [3.242, 3.494, 8.622], [4.696, 9.592, 7.179], [5.389, 7.23, 6.409], [7.774, 2.646, 6.06], [4.857, 0.524, 6.478], [4.173, 8.086, 7.086], [9.952, 4.512, 10.487], [3.883, 7.493, 8.58], [3.593, 0.827, 5.494], [8.399, 4.053, 10.087], [0.759, 1.53, 12.315], [9.608, 6.22, 13.984], [1.544, 5.079, 7.448], [6.196, 0.616, 5.579], [7.944, 2.62, 10.724], [9.918, 9.118, 12.454], [2.996, 6.212, 13.053], [0.556, 6.672, 5.721], [9.502, 0.288, 9.87], [1.788, 5.672, 10.791], [10.387, 0.167, 5.847], [2.803, 8.039, 6.226], [2.924, 4.26, 7.217], [7.414, 1.445, 11.777], [10.269, 0.291, 7.457], [5.625, 2.268, 21.435], [9.068, 0.489, 21.911], [6.711, 4.026, 22.837], [4.581, 9.226, 11.586], [2.436, 5.772, 23.814], [5.669, 5.812, 21.484], [1.13, 3.667, 18.741], [2.44, 5.805, 19.04], [7.544, 5.591, 18.298], [10.798, 4.09, 16.855], [5.799, 5.371, 12.756], [9.162, 7.565, 21.762], [10.121, 0.524, 23.592], [2.557, 0.318, 16.119], [9.567, 0.947, 18.065], [6.709, 0.526, 22.844], [8.907, 2.274, 23.938], [3.766, 7.524, 23.775], [7.599, 5.778, 22.219], [10.531, 8.992, 16.966], [6.868, 6.375, 16.462], [2.436, 9.27, 23.817], [4.551, 7.42, 21.909], [7.6, 2.275, 22.219], [0.623, 0.431, 16.817], [8.905, 5.768, 23.934], [8.558, 5.667, 20.15], [4.239, 9.315, 18.426], [0.686, 5.632, 20.166], [8.341, 2.218, 20.113], [10.123, 4.024, 23.579], [9.637, 7.64, 14.838], [4.971, 3.615, 13.171], [3.762, 0.522, 23.765], [0.685, 2.266, 22.875], [1.822, 0.369, 18.605], [7.6, 9.276, 22.222], [9.141, 3.95, 21.857], [3.246, 5.744, 22.026], [8.905, 9.27, 23.944], [0.684, 5.772, 22.878], [0.683, 9.27, 22.887], [6.709, 7.526, 22.846], [1.396, 4.019, 24.651], [4.675, 4.083, 21.945], [4.658, 0.57, 21.934], [6.222, 9.035, 19.084], [9.847, 3.727, 19.949], [3.982, 0.602, 17.467], [0.442, 1.958, 20.389], [10.121, 7.524, 23.587], [10.086, 7.233, 19.823], [3.764, 4.026, 23.763], [1.468, 7.604, 18.659], [3.639, 0.572, 20.155], [3.114, 9.215, 21.862], [6.567, 7.182, 18.996], [7.825, 1.087, 15.77], [2.541, 9.167, 19.762], [5.62, 9.261, 21.165], [1.396, 0.524, 24.661], [9.696, 0.351, 19.972], [3.522, 7.321, 20.044], [6.841, 9.956, 17.466], [3.641, 4.043, 19.988], [2.435, 2.271, 23.812], [1.395, 7.518, 24.659], [8.0, 9.539, 20.106], [2.377, 2.191, 19.815], [6.44, 4.03, 17.216], [4.287, 7.067, 15.153], [3.111, 2.321, 21.893], [7.73, 2.033, 17.673], [8.887, 9.878, 14.198], [5.213, 5.711, 16.093], [1.758, 7.37, 15.226], [10.144, 7.201, 10.186], [9.059, 3.904, 17.983], [5.084, 4.219, 15.07], [4.181, 5.33, 17.712], [7.587, 5.315, 10.825], [3.401, 2.482, 18.017], [3.822, 4.188, 11.476], [0.316, 7.282, 16.448], [10.873, 9.206, 20.182], [6.361, 4.289, 19.655], [8.707, 0.894, 12.591], [0.873, 2.446, 16.095], [5.738, 1.756, 18.458], [1.97, 1.39, 14.327], [2.536, 2.438, 11.508], [5.09, 3.554, 18.539], [10.496, -0.002, 11.494], [3.077, 3.06, 13.578], [9.418, 6.69, 17.914], [8.142, 5.929, 13.424]]}, "notes_on_the_results": {"known_limit": "Where our DFT code holds a lanthanide's 4f shell in the core, it uses pslibrary's PAW files with an added f projector. That projector was set by agreement with VASP, so a repeat in VASP isn't wholly independent. "}, "run_times": ["melt and quench of 2 cells with the learned potential PET-MAD, 64 runs (168 atoms): 2,195 to 6,364 s each on 4 vCPUs (AMD EPYC, Intel Xeon).", "r²SCAN relaxation in our DFT code, 128 runs (168 atoms): 156 to 834 s each on 16 vCPUs (AMD EPYC, Intel Xeon).", "HSE06 single point in our DFT code, 4 runs (168 atoms): 662 to 961 s each on 16 vCPUs (AMD EPYC)."]}